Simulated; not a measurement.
{"formula": "Ag2ZnAl", "space_group": "P4/mmm", "property": "Bader charges", "method": {"name": "r²SCAN, with Bader's analysis of the density", "program": "our DFT code", "known_error": "In our tests on over 100 crystals, our DFT code's and VASP's mean charges of an element differed by 0.01 e in the median, and by about 0.3 e at most, in perchlorates, where our DFT code's match a calculation with all the electrons."}, "notes": ["A Bader charge is not an oxidation state: in a salt it's usually smaller, and in an alloy it also counts how the atoms share the space.", "Our own script averages the atoms' charges, and gives any maximum of the density on a bond between two like atoms of a non-metal or metalloid to those atoms.", "Electrons between the atoms, as in an electride, count as an atom's unless the density has a maximum there."], "caution": "The crystal's structure or ground state is in some doubt; see the notes after the results.", "structure": {"cell": {"a": 4.483, "c": 3.133}, "sites": [["Ag", "2e", 0, 0.5, 0.5], ["Zn", "1a", 0, 0, 0], ["Al", "1c", 0.5, 0.5, 0]], "relaxed_in": "r²SCAN", "starting_structure": "a calculated one from the Alexandria database"}, "values": {"mean_charges_e": {"Ag": -0.76, "Zn": 0.31, "Al": 1.2}, "mean_basin_volumes_Å3": {"Ag": 19.7, "Zn": 13.1, "Al": 10.4}}, "ground_state": {"method": "r²SCAN", "program": "our DFT code", "energy_above_hull_meV_per_atom": 28, "magnetic_order": "none"}, "notes_on_the_results": {"notes": ["The remaining notes are on the crystal's structure and ground state.", "The crystal's relaxation moved far from the starting structure.", "The crystal's relaxation began in space group Cmmm with 4 atoms in the primitive cell, and ended within 0.03 Å of the higher symmetry of space group P4/mmm."]}, "run_times": {"this_property": ["Our DFT code, r²SCAN single point with Bader charges (4 atoms, 3,388 k-points): 47 s on 4 vCPUs (Intel Xeon)."]}}